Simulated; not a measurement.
{"formula": "RbIBr3", "space_group": "Pmmn", "property": "optical response and colour of a metal", "method": {"name": "r²SCAN+rVV10", "program": "dft", "known_error": "In our tests on 21 metals, its reflectance near 633 nm missed the measured one by 4 percentage points in the median, but by 19 to 28 in copper, TiN and AuAl₂, and in an earlier test by 38 in VN."}, "notes": ["The spectrum is that of independent particles, without local fields or spin–orbit coupling. The free electrons' damping isn't calculated, but taken as 0.1 eV. The transitions between bands are smeared by 0.1 eV, and their lifetimes, which would smooth peaks and dips, are left out.", "The lowest plasmon is taken as the first energy at which ε₁ rises through zero with an ε₂ under 2, or under 5 if that zero is sharp. The strongest peak of energy loss can lie far higher."], "caution": "Some of these results are doubtful; see the notes after them.", "values": {"unscreened_plasma_energy_of_free_electrons_eV": 3.18, "least_unscreened_plasma_energy_over_polarisations_eV": 0.04, "polarisation_of_plasmon_and_onset": "along c", "lowest_plasmon_eV": 3.46, "interband_onset_eV": 6.97, "width_of_clear_window_above_plasmon_eV": 3.51, "reflectance_percent": {"450 nm": 41, "550 nm": 44, "633 nm": 45, "650 nm": 45}, "permittivity_at_633_nm": {"ε1": 6.2, "ε2": 0.97}, "interband_ε2": {"0.5 eV": 0.0, "0.75 eV": 0.0, "1 eV": 0.11, "1.25 eV": 0.23, "1.5 eV": 0.33, "2 eV": 0.96, "3 eV": 4.0, "5 eV": 0.56}, "colour_CIELAB": {"L*": 73, "a*": -2, "b*": 3, "C*": 3}, "sunlight_absorbed_by_an_opaque_piece_percent": 56, "daylight_through_a_10_nm_film_percent": 72, "width_of_hyperbolic_range_eV": 2.83, "absorption_of_a_small_sphere_in_water_um2_per_um3": {"400 to 700 nm": 33, "700 to 1350 nm": 1.4}, "mean_interband_ε2_from_800_to_2500_nm": 0.13}, "structure": {"origin_choice": 2, "cell": {"a": 6.918, "b": 8.664, "c": 6.078}, "sites": [["Rb", "2a", 0.25, 0.25, 0.104], ["I", "2b", 0.25, 0.75, 0.5931], ["Br", "2b", 0.25, 0.75, 0.0931], ["Br", "4e", 0.25, 0.0596, 0.609]], "relaxed_in": "r²SCAN+rVV10", "starting_structure": "a calculated one from the Alexandria database"}, "ground_state": {"method": "r²SCAN+rVV10", "program": "dft", "energy_above_hull_meV_per_atom": 61, "magnetic_order": "none"}, "notes_on_the_results": {"notes": ["A reflectance is a flat surface's at normal incidence, and the colour is that of its mirror reflection in daylight. They and ε are means over polarisations. The film is free-standing, and the sunlight is AM1.5G. The sphere is far smaller than the wavelength, and a value for a range is a mean over photon energy.", "The crystal is so anisotropic that the film is calculated from the whole tensor of ε, and not from its mean. The film's value is the daylight that passes through flat grains which are much wider than the wavelength, averaged over all their orientations, for unpolarised light that falls face on. A single crystal 10 nm thick would pass 27 to 92%, depending on its orientation. A film whose grains are far smaller than its thickness would pass 62%, by Bruggeman's effective medium. We haven't tested either model of the grains against a measured film, and grains of a size between them can give a value outside both.", "The free electrons' plasma energy is 3.18 eV (0.0 along a, 0.1 along b and 5.5 along c). The plasmon is given for light polarised along c, where the crystal conducts best. With the transitions between bands, the lowest plasmon lies at 3.46 eV, where that polarisation's ε₁ rises through zero and ε₂, with the free electrons' part, is 0.36. By axis, the lowest plasmons are: none under 8 eV along a, 5.09 eV along b and 3.46 eV along c.", "Up to 8 eV, the mean ε₂ of the transitions between bands has local peaks of 17 at 2.5 eV and 0.74 at 5.4 eV. For light polarised along c, the ε₂ of the transitions between bands first reaches 1 at 6.97 eV. It stays under 1 from the plasmon up to 6.97 eV, which is a clear window of 3.51 eV.", "At 633 nm, by axis, ε is 3.1 + 0.04i along a, 20 + 2.1i along b and −4.5 + 0.77i along c. Depending on the polarisation, it reflects 7% along a, 41% along b and 88% along c, a contrast of 81 points.", "Between 0.5 and 5 eV, a small sphere of it in water absorbs with its most prominent peak at 2.07 eV, where its cross-section for each volume is 86 μm² per μm³ and ε is −3.6 + 0.86i for the polarisation that absorbs most. The sphere's plasmon needs ε₁ near −3.5 and a small ε₂.", "From 0.3 eV, the lowest energy that is looked at, to 3.13 eV the crystal is hyperbolic: ε₁ is negative for one polarisation and positive for another, and in both larger in size than ε₂. The loss matters least at 1.36 eV, where ε is 3.0 + 0.02i along a, 13 + 0.65i along b and −13 + 1.3i along c. Its upper end is set by the negative ε₁, and just beyond it ε is −0.62 + 0.63i along c.", "Its free electrons move almost only along one direction. Such a metal often opens a gap by a Peierls distortion, which needs a larger cell or less symmetry than the relaxation allows.", "The remaining notes are on the crystal's structure and ground state.", "The crystal's relaxation began in space group P2_1/m with 10 atoms in the primitive cell, and ended within 0.03 Å of the higher symmetry of space group Pmmn.", "Another structure of this formula, one from Alexandria in space group Pmmn too but with its atoms arranged differently, lies 5 meV per atom below the crystal.", "In our runs, under 1% of the halogen-rich crystals that began from a measured structure were metals without moments. So the real crystal may distort, split its valences or take moments, and have a gap, though HSE06 seldom opened one in such a metal's own structure."]}, "run_times": {"this_property": ["r²SCAN+rVV10 single point with independent-particle optics (10 atoms, 160 k-points, 80-point k-mesh for the optics, 144 bands, k·p interpolation between the k-points): 49 s on 16 vCPUs (Intel Xeon)."]}}